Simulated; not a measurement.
{"formula": "BaInGa2", "space_group": "Pnma", "property": "Bader charges", "method": {"name": "r²SCAN, with Bader's analysis of the density", "program": "our DFT code", "known_error": "In our tests on over 100 crystals, our DFT code's and VASP's mean charges of an element differed by 0.01 e in the median, and by about 0.3 e at most, in perchlorates, where our DFT code's match a calculation with all the electrons."}, "notes": ["Sites are numbered by element in the order of the structure's list, and are given only where an element's atoms differ by 0.05 e or more.", "A Bader charge is not an oxidation state: in a salt it's usually smaller, and in an alloy it also counts how the atoms share the space.", "Our own script averages the atoms' charges, and gives any maximum of the density on a bond between two like atoms of a non-metal or metalloid to those atoms.", "Electrons between the atoms, as in an electride, count as an atom's unless the density has a maximum there."], "values": {"mean_charges_e": {"Ba": 1.22, "In": -0.14, "Ga": -0.54}, "charges_of_unlike_sites_e": {"Ga1": -0.49, "Ga2": -0.59}, "mean_basin_volumes_Å3": {"Ba": 28.8, "In": 28.2, "Ga": 25.6}}, "structure": {"cell": {"a": 7.882, "b": 4.547, "c": 12.064}, "sites": [["Ba", "4c", 0.1315, 0.25, 0.1338], ["In", "4c", 0.1461, 0.25, 0.438], ["Ga", "4c", 0.0345, 0.25, 0.6603], ["Ga", "4c", 0.2016, 0.25, 0.8434]], "relaxed_in": "r²SCAN", "starting_structure": "a calculated one from the Alexandria database"}, "ground_state": {"method": "r²SCAN", "program": "our DFT code", "energy_above_hull_meV_per_atom": 32, "magnetic_order": "none"}, "run_times": {"this_property": ["Our DFT code, r²SCAN single point with Bader charges (16 atoms, 210 k-points): 18 s on 16 vCPUs (AMD EPYC)."]}}